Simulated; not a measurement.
{"formula": "Ba2LaCu3O7", "space_group": "Pmmm", "property": "Bader charges", "method": {"name": "r²SCAN, with Bader's analysis of the density", "program": "our DFT code", "known_error": "In our tests on over 100 crystals, our DFT code's and VASP's mean charges of an element differed by 0.01 e in the median, and by about 0.3 e at most, in perchlorates, where our DFT code's match a calculation with all the electrons."}, "notes": ["Sites are numbered by element in the order of the structure's list, and are given only where an element's atoms differ by 0.05 e or more.", "A Bader charge is not an oxidation state: in a salt it's usually smaller, and in an alloy it also counts how the atoms share the space.", "Our own script averages the atoms' charges, and gives any maximum of the density on a bond between two like atoms of a non-metal or metalloid to those atoms.", "Electrons between the atoms, as in an electride, count as an atom's unless the density has a maximum there.", "The remaining notes are on the crystal's structure and ground state.", "Without a U, r²SCAN can turn an insulating oxide or halide with moments into a metal.", "r²SCAN can give a metal moments that are too large, or that the real one lacks, and can choose the wrong order."], "caution": "The crystal's structure or ground state is in some doubt; see the notes after the results.", "structure": {"cell": {"a": 3.887, "b": 3.913, "c": 11.781}, "sites": [["Ba", "2q", 0, 0, 0.3214], ["La", "1a", 0, 0, 0], ["Cu", "1h", 0.5, 0.5, 0.5], ["Cu", "2t", 0.5, 0.5, 0.1566], ["O", "1d", 0.5, 0, 0.5], ["O", "2r", 0, 0.5, 0.1346], ["O", "2s", 0.5, 0, 0.1338], ["O", "2t", 0.5, 0.5, 0.3436]], "relaxed_in": "r²SCAN", "starting_structure": "a calculated one from the Materials Project"}, "values": {"mean_charges_e": {"Ba": 1.56, "La": 2.12, "Cu": 1.11, "O": -1.22}, "charges_of_unlike_sites_e": {"O1": -1.16, "O2": -1.24, "O3": -1.23, "O4": -1.23}, "mean_basin_volumes_Å3": {"Ba": 22.0, "La": 17.0, "Cu": 10.7, "O": 12.3}}, "ground_state": {"method": "r²SCAN", "program": "our DFT code", "energy_above_hull_meV_per_atom": 5, "magnetic_order": "antiferromagnetic"}, "notes_on_the_results": {"notes": ["The remaining notes are on the crystal's structure and ground state.", "Learned potentials relaxed some other structures of this formula and put them higher, and DFT didn't calculate them, so one may still be lower."]}, "run_times": {"this_property": ["Our DFT code, r²SCAN single point with Bader charges (26 atoms, 243 k-points, spin-polarised): 71 s on 16 vCPUs (AMD EPYC)."]}}